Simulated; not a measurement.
{"formula": "ScZrS3", "space_group": "P2_1/m", "property": "electric field gradients and quadrupole couplings", "method": {"name": "r²SCAN", "program": "dft", "known_error": "In our tests on 74 crystals, 83 quadrupole couplings of various elements lay typically 10% from the measured ones, and within 25% four times in five, though small ones can be far off."}, "notes": ["The gradients are for atoms at rest. Vzz is the tensor's principal value of largest size. A coupling is the size of eQVzz/h, for the isotope's tabulated quadrupole moment Q (Stone, IAEA, INDC(NDS)-0833, 2021). A site's number counts its element's sites in the structure's order."], "caution": "Some of these results are doubtful; see the notes after them.", "structure": {"cell": {"a": 6.466, "b": 3.659, "c": 9.251, "beta": 102.42}, "sites": [["Sc", "2e", 0.2311, 0.25, 0.4809], ["Zr", "2e", 0.3646, 0.25, 0.8471], ["S", "2e", 0.5478, 0.25, 0.3434], ["S", "2e", 0.7428, 0.25, 0.9926], ["S", "2e", 0.9867, 0.25, 0.6685]], "relaxed_in": "r²SCAN", "starting_structure": "a calculated one from the Alexandria database"}, "values": {"sites": {"Sc": {"Vzz_1e21_V_per_m2": -0.86, "asymmetry": 0.08, "Vzz_axis": "at 52° to its shortest bond (to S)", "isotope": "45Sc", "quadrupole_coupling_size_MHz": 4.58, "highest_NQR_line_MHz": 0.981}, "Zr": {"Vzz_1e21_V_per_m2": -2.68, "asymmetry": 0.78, "isotope": "91Zr", "quadrupole_coupling_size_MHz": 11.4, "highest_NQR_line_MHz": 3.12}, "S1": {"Vzz_1e21_V_per_m2": -2.94, "asymmetry": 0.29, "isotope": "33S", "quadrupole_coupling_size_MHz": 4.93, "highest_NQR_line_MHz": 2.5}, "S2": {"Vzz_1e21_V_per_m2": -0.36, "asymmetry": 0.25, "isotope": "33S", "quadrupole_coupling_size_MHz": 0.611, "highest_NQR_line_MHz": 0.309}, "S3": {"Vzz_1e21_V_per_m2": -2.07, "asymmetry": 0.68, "isotope": "33S", "quadrupole_coupling_size_MHz": 3.48, "highest_NQR_line_MHz": 1.87}}}, "ground_state": {"method": "r²SCAN", "program": "dft", "energy_above_hull_meV_per_atom": 70, "magnetic_order": "none"}, "notes_on_the_results": {"notes": ["At Zr, S1, S2 and S3, a coarser mesh of k-points may change the gradient by up to a quarter, or by 0.04 × 10²¹ V/m² where it is small."]}, "run_times": {"this_property": ["r²SCAN single point with electric field gradients, 2 runs (10 atoms): 15 s (880 k-points) and 24 s (1,820 k-points) on 16 vCPUs (AMD EPYC)."]}}